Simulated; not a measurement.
{"series": "Ions by the loss of Me from MMe2(OMe)2, in the gas", "what_changes": "the central atom, M", "about": "These values are gathered from the members' own records, and the series may have further members that aren't given here. A pair of members is compared in the methods that have both. The methods disagree on it if two put it in opposite orders, each by more than any stated margin, and it's otherwise too close to tell if one is within that margin. Signs are counted likewise. A percentage is null where the mean size is within the margin. Agreement between methods doesn't show that they're right.", "quantities": [{"quantity": "the threshold at 0 K of dissociative attachment, with the electron on what is lost, in eV", "methods_and_checks": ["A threshold is the least energy that an electron has to bring for the parts at rest, with no barrier or resonance calculated, and a negative one means that the step gives out energy. Single points in PySCF, in a triple-zeta basis with diffuse functions (quadruple zeta for CCSD(T)), on ωB97X-D3(BJ) structures, with a shared spin–orbit shift and, unless the value is vertical, zero-point energy. A member may never have been made. Each ion has the lowest form that any start reached. Other isomers weren't searched for, and may lie lower. Thresholds of attachment aren't checked against measurements."], "members": [{"member": "e⁻ + SiMe2(OMe)2 → SiMe(OMe)2 + CH3⁻", "ωB97M-V": 4.11, "PBE0-D3(BJ)": 3.99, "r²SCAN-D4": 3.88, "B2GP-PLYP-D3(BJ)": 4.03, "CCSD(T)": 4.03}, {"member": "e⁻ + GeMe2(OMe)2 → GeMe(OMe)2 + CH3⁻", "ωB97M-V": 3.4, "PBE0-D3(BJ)": 3.41, "r²SCAN-D4": 3.26, "B2GP-PLYP-D3(BJ)": 3.46, "CCSD(T)": 3.47}, {"member": "e⁻ + SnMe2(OMe)2 → SnMe(OMe)2 + CH3⁻", "ωB97M-V": 2.86, "PBE0-D3(BJ)": 2.85, "r²SCAN-D4": 2.68, "B2GP-PLYP-D3(BJ)": 2.88, "CCSD(T)": 2.9}], "agreement": {"margin": 0.05, "all methods": {"on_each_member's_sign": {"agree": 3, "disagree": 0}, "on_each_pair's_order": {"agree": 3, "disagree": 0}}, "PBE0-D3(BJ) against ωB97M-V": {"on_each_member's_sign": {"agree": 3, "disagree": 0}, "on_each_pair's_order": {"agree": 3, "disagree": 0}, "mean_difference": -0.04, "mean_absolute_difference_as_percent_of_the_mean_size": 1.4, "mean_absolute_difference_in_changes_between_members_as_percent_of_their_mean_size": 10.4}, "r²SCAN-D4 against ωB97M-V": {"on_each_member's_sign": {"agree": 3, "disagree": 0}, "on_each_pair's_order": {"agree": 3, "disagree": 0}, "mean_difference": -0.183, "mean_absolute_difference_as_percent_of_the_mean_size": 5.3, "mean_absolute_difference_in_changes_between_members_as_percent_of_their_mean_size": 7.2}, "B2GP-PLYP-D3(BJ) against ωB97M-V": {"on_each_member's_sign": {"agree": 3, "disagree": 0}, "on_each_pair's_order": {"agree": 3, "disagree": 0}, "mean_difference": 0.0, "mean_absolute_difference_as_percent_of_the_mean_size": 1.5, "mean_absolute_difference_in_changes_between_members_as_percent_of_their_mean_size": 11.2}, "CCSD(T) against ωB97M-V": {"on_each_member's_sign": {"agree": 3, "disagree": 0}, "on_each_pair's_order": {"agree": 3, "disagree": 0}, "mean_difference": 0.01, "mean_absolute_difference_as_percent_of_the_mean_size": 1.8, "mean_absolute_difference_in_changes_between_members_as_percent_of_their_mean_size": 12.0}}}, {"quantity": "the threshold at 0 K of dissociative ionisation, in eV", "methods_and_checks": ["A threshold is the least energy that an electron has to bring for the parts at rest, with no barrier or resonance calculated, and a negative one means that the step gives out energy. Single points in PySCF, in a triple-zeta basis with diffuse functions (quadruple zeta for CCSD(T)), on ωB97X-D3(BJ) structures, with a shared spin–orbit shift and, unless the value is vertical, zero-point energy. A member may never have been made. Each ion has the lowest form that any start reached. Other isomers weren't searched for, and may lie lower. The check that follows covers only the members that are marked as within it. On 16 measured thresholds of dissociative ionisation (of halomethanes, three hydrides and three carbonyls), ωB97M-V is off by a mean of 0.25 eV (2.1%), which passes the limit of 3% that was set beforehand, as do its trends."], "members": [{"member": "e⁻ + SiMe2(OMe)2 → SiMe(OMe)2⁺ + CH3 + 2 e⁻", "ωB97M-V": 9.96, "PBE0-D3(BJ)": 9.92, "r²SCAN-D4": 9.8, "B2GP-PLYP-D3(BJ)": 9.84, "CCSD(T)": 10.0}, {"member": "e⁻ + GeMe2(OMe)2 → GeMe(OMe)2⁺ + CH3 + 2 e⁻", "ωB97M-V": 10.03, "PBE0-D3(BJ)": 9.95, "r²SCAN-D4": 9.81, "B2GP-PLYP-D3(BJ)": 9.92, "CCSD(T)": 10.05}, {"member": "e⁻ + SnMe2(OMe)2 → SnMe(OMe)2⁺ + CH3 + 2 e⁻", "ωB97M-V": 9.92, "PBE0-D3(BJ)": 9.79, "r²SCAN-D4": 9.64, "B2GP-PLYP-D3(BJ)": 9.77, "CCSD(T)": 9.91}], "agreement": {"margin": 0.05, "all methods": {"on_each_member's_sign": {"agree": 3, "disagree": 0}, "on_each_pair's_order": {"agree": 1, "disagree": 0, "too_close_to_tell": 2}}, "PBE0-D3(BJ) against ωB97M-V": {"on_each_member's_sign": {"agree": 3, "disagree": 0}, "on_each_pair's_order": {"agree": 1, "disagree": 0, "too_close_to_tell": 2}, "mean_difference": -0.0833, "mean_absolute_difference_as_percent_of_the_mean_size": 0.8, "mean_absolute_difference_in_changes_between_members_as_percent_of_their_mean_size": 81.8}, "r²SCAN-D4 against ωB97M-V": {"on_each_member's_sign": {"agree": 3, "disagree": 0}, "on_each_pair's_order": {"agree": 1, "disagree": 0, "too_close_to_tell": 2}, "mean_difference": -0.22, "mean_absolute_difference_as_percent_of_the_mean_size": 2.2, "mean_absolute_difference_in_changes_between_members_as_percent_of_their_mean_size": 109.1}, "B2GP-PLYP-D3(BJ) against ωB97M-V": {"on_each_member's_sign": {"agree": 3, "disagree": 0}, "on_each_pair's_order": {"agree": 2, "disagree": 0, "too_close_to_tell": 1}, "mean_difference": -0.127, "mean_absolute_difference_as_percent_of_the_mean_size": 1.3, "mean_absolute_difference_in_changes_between_members_as_percent_of_their_mean_size": 36.4}, "CCSD(T) against ωB97M-V": {"on_each_member's_sign": {"agree": 3, "disagree": 0}, "on_each_pair's_order": {"agree": 1, "disagree": 0, "too_close_to_tell": 2}, "mean_difference": 0.0167, "mean_absolute_difference_as_percent_of_the_mean_size": 0.2, "mean_absolute_difference_in_changes_between_members_as_percent_of_their_mean_size": 45.5}}}, {"quantity": "the threshold at 0 K of dissociative attachment, with the electron on what remains, in eV", "methods_and_checks": ["A threshold is the least energy that an electron has to bring for the parts at rest, with no barrier or resonance calculated, and a negative one means that the step gives out energy. Single points in PySCF, in a triple-zeta basis with diffuse functions (quadruple zeta for CCSD(T)), on ωB97X-D3(BJ) structures, with a shared spin–orbit shift and, unless the value is vertical, zero-point energy. A member may never have been made. Each ion has the lowest form that any start reached. Other isomers weren't searched for, and may lie lower. Thresholds of attachment aren't checked against measurements."], "members": [{"member": "e⁻ + SiMe2(OMe)2 → SiMe(OMe)2⁻ + CH3", "ωB97M-V": 2.92, "PBE0-D3(BJ)": 2.91, "r²SCAN-D4": 2.79, "B2GP-PLYP-D3(BJ)": 2.95, "CCSD(T)": 2.91}, {"member": "e⁻ + GeMe2(OMe)2 → GeMe(OMe)2⁻ + CH3", "ωB97M-V": 1.41, "PBE0-D3(BJ)": 1.45, "r²SCAN-D4": 1.25, "B2GP-PLYP-D3(BJ)": 1.47, "CCSD(T)": 1.49}, {"member": "e⁻ + SnMe2(OMe)2 → SnMe(OMe)2⁻ + CH3", "ωB97M-V": 0.46, "PBE0-D3(BJ)": 0.46, "r²SCAN-D4": 0.24, "B2GP-PLYP-D3(BJ)": 0.41, "CCSD(T)": 0.46}], "agreement": {"margin": 0.05, "all methods": {"on_each_member's_sign": {"agree": 3, "disagree": 0}, "on_each_pair's_order": {"agree": 3, "disagree": 0}}, "PBE0-D3(BJ) against ωB97M-V": {"on_each_member's_sign": {"agree": 3, "disagree": 0}, "on_each_pair's_order": {"agree": 3, "disagree": 0}, "mean_difference": 0.01, "mean_absolute_difference_as_percent_of_the_mean_size": 1.0, "mean_absolute_difference_in_changes_between_members_as_percent_of_their_mean_size": 2.0}, "r²SCAN-D4 against ωB97M-V": {"on_each_member's_sign": {"agree": 3, "disagree": 0}, "on_each_pair's_order": {"agree": 3, "disagree": 0}, "mean_difference": -0.17, "mean_absolute_difference_as_percent_of_the_mean_size": 10.6, "mean_absolute_difference_in_changes_between_members_as_percent_of_their_mean_size": 3.7}, "B2GP-PLYP-D3(BJ) against ωB97M-V": {"on_each_member's_sign": {"agree": 3, "disagree": 0}, "on_each_pair's_order": {"agree": 3, "disagree": 0}, "mean_difference": 0.0133, "mean_absolute_difference_as_percent_of_the_mean_size": 2.9, "mean_absolute_difference_in_changes_between_members_as_percent_of_their_mean_size": 4.5}, "CCSD(T) against ωB97M-V": {"on_each_member's_sign": {"agree": 3, "disagree": 0}, "on_each_pair's_order": {"agree": 3, "disagree": 0}, "mean_difference": 0.0233, "mean_absolute_difference_as_percent_of_the_mean_size": 1.9, "mean_absolute_difference_in_changes_between_members_as_percent_of_their_mean_size": 3.7}}}]}